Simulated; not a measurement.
{"formula": "LaCrO3", "space_group": "Pm-3m", "property": "magnetocrystalline anisotropy and orbital moments", "method": {"name": "r²SCAN with spin–orbit coupling, by second variation with a local stand-in for r²SCAN's exchange–correlation kernel in the spins' response", "program": "dft", "known_error": "We haven't tested its orbital moments against measurements."}, "notes": ["In the calculated order, spins are opposed in all of the Cr–Cr pairs at 3.87 Å and in none at 5.48 Å. The real crystal's pattern can be another.", "Spin–orbit coupling is added to the collinear state by second variation. In r²SCAN the spin moments within atomic spheres are Cr ±2.27 μB. This calculation leaves out the U, so its moments and gap differ from the ground state's. Without spin–orbit coupling, and on a rough k-mesh, the gap is about 2.1 eV.", "The crystal and its order are cubic, so to second order in the coupling no direction is favoured. The fourth-order constant that is left isn't calculated.", "Orbital moments are means over a site's atoms, within atomic spheres, in second variation, and positive where parallel to the atom's spin.", "The finest k-mesh has 125 points, with 74 empty bands and a smearing of 0.05 eV.", "The remaining notes are on the crystal's structure and ground state.", "A real form can lie above another if it is made at high pressure or temperature. DFT can also misrank two forms, as r²SCAN puts rutile above anatase, and hcp Co above bcc.", "In our tests on oxides, the gap in r²SCAN with a U missed measured ones by 0.5 eV on average, and was about as often too wide as too narrow.", "r²SCAN+U can choose the wrong magnetic order, or give one to a crystal that really has none."], "values": {"anisotropy_constant_MJ_per_m3": null, "orbital_moments_μB": {"spins along a": {"Cr": -0.021}}}, "structure": {"cell": {"a": 3.875}, "sites": [["La", "1a", 0, 0, 0], ["Cr", "1b", 0.5, 0.5, 0.5], ["O", "3c", 0, 0.5, 0.5]], "relaxed_in": "r²SCAN+U (U = 1 eV on Cr)", "starting_structure": "a calculated one from the Materials Project"}, "ground_state": {"method": "r²SCAN+U", "program": "dft", "energy_above_hull_meV_per_atom": 40, "magnetic_order": "antiferromagnetic"}, "notes_on_the_results": {"notes": ["The remaining notes are on the crystal's structure and ground state.", "The crystal lies 40 meV per atom above another structure of this formula, a measured one (COD 2104121) in space group Pnma."]}, "run_times": {"this_property": ["r²SCAN single point with force-theorem magnetic anisotropy (10 atoms, 5×5×5 k-mesh, spin-polarised): 33 s on 4 vCPUs (Intel Xeon)."]}}